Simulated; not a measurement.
{"series": "insertion in a surface bond, as the face changes (reaction: GeCl₂(g) + H* → GeHCl₂*; crystal: Ge; cover of the other sites: H; at a surface Ge atom)", "what_changes": "the face", "about": "These values are gathered from the members' own records, and the series may have further members that aren't given here. A pair of members is compared in the methods that have both. The methods disagree on it if two put it in opposite orders, each by more than any stated margin, and it's otherwise too close to tell if one is within that margin. Signs are counted likewise. A percentage is null where the mean size is within the margin. Agreement between methods doesn't show that they're right.", "quantities": [{"quantity": "the barrier from the lowest earlier minimum on the surface to the saddle, in eV", "methods_and_checks": ["Plane-wave PAW DFT on slabs in the DFT code, with no zero-point terms. A learned potential proposed the structures, r²SCAN+rVV10 converged them, and any other method is a single point on those. This sort of step hasn't been checked against measurements. Where 17 of our saddles' energies from the gas were set against experiments, mostly for small molecules on silicon and metals, r²SCAN+rVV10 was off by 0.38 eV on average (70% of their mean size), and too low in 16. On the same structures the error was 0.30 eV (55%) in rev-vdW-DF2, 0.28 eV (51%) in RPBE. RPBE has no dispersion term, so can put a state that dispersion binds, as it does a large adsorbed molecule, far too high. The methods' agreement is therefore also counted without it. A value “on a cluster” is a hybrid's on the slab, corrected to the named method on a cluster that is cut from it, and so isn't independent of that hybrid's."], "members": [{"member": "(001)-2×1", "r²SCAN+rVV10": 1.19, "CCSD(T) on a cluster": 1.34, "HSE06-D3(BJ)": 1.22, "rev-vdW-DF2": 1.17, "RPBE": 1.0, "ωB97M-V": 1.41}, {"member": "(110)", "r²SCAN+rVV10": 1.17, "CCSD(T) on a cluster": 1.26, "HSE06-D3(BJ)": 1.21, "rev-vdW-DF2": 1.22, "RPBE": 1.34, "ωB97M-V": 1.31}, {"member": "(111)", "r²SCAN+rVV10": 1.01, "CCSD(T) on a cluster": 1.09, "HSE06-D3(BJ)": 1.06, "rev-vdW-DF2": 1.06, "RPBE": 1.16, "ωB97M-V on a cluster": 1.16}], "agreement": {"margin": 0.03, "all methods but CCSD(T) on a cluster and RPBE and ωB97M-V on a cluster": {"on_each_member's_sign": {"agree": 3, "disagree": 0}, "on_each_pair's_order": {"agree": 2, "disagree": 1}}, "all methods": {"on_each_member's_sign": {"agree": 3, "disagree": 0}, "on_each_pair's_order": {"agree": 1, "disagree": 2}}, "HSE06-D3(BJ) against r²SCAN+rVV10": {"on_each_member's_sign": {"agree": 3, "disagree": 0}, "on_each_pair's_order": {"agree": 2, "disagree": 0, "too_close_to_tell": 1}, "mean_difference": 0.04, "mean_absolute_difference_as_percent_of_the_mean_size": 3.6, "mean_absolute_difference_in_changes_between_members_as_percent_of_their_mean_size": 11.1}, "rev-vdW-DF2 against r²SCAN+rVV10": {"on_each_member's_sign": {"agree": 3, "disagree": 0}, "on_each_pair's_order": {"agree": 2, "disagree": 0, "too_close_to_tell": 1}, "mean_difference": 0.0267, "mean_absolute_difference_as_percent_of_the_mean_size": 3.6, "mean_absolute_difference_in_changes_between_members_as_percent_of_their_mean_size": 38.9}, "ωB97M-V against r²SCAN+rVV10": {"on_each_member's_sign": {"agree": 2, "disagree": 0}, "on_each_pair's_order": {"agree": 0, "disagree": 0, "too_close_to_tell": 1}, "mean_difference": 0.18, "mean_absolute_difference_as_percent_of_the_mean_size": 15.3, "mean_absolute_difference_in_changes_between_members_as_percent_of_their_mean_size": null}, "CCSD(T) on a cluster against r²SCAN+rVV10": {"on_each_member's_sign": {"agree": 3, "disagree": 0}, "on_each_pair's_order": {"agree": 2, "disagree": 0, "too_close_to_tell": 1}, "mean_difference": 0.107, "mean_absolute_difference_as_percent_of_the_mean_size": 9.5, "mean_absolute_difference_in_changes_between_members_as_percent_of_their_mean_size": 38.9}, "RPBE against r²SCAN+rVV10": {"on_each_member's_sign": {"agree": 3, "disagree": 0}, "on_each_pair's_order": {"agree": 1, "disagree": 1, "too_close_to_tell": 1}, "mean_difference": 0.0433, "mean_absolute_difference_as_percent_of_the_mean_size": 15.1, "mean_absolute_difference_in_changes_between_members_as_percent_of_their_mean_size": 200.0}}}, {"quantity": "the largest rise on the whole way from the reactants to the products, any desorption included, in eV", "methods_and_checks": ["Plane-wave PAW DFT on slabs in the DFT code, with no zero-point terms. A learned potential proposed the structures, r²SCAN+rVV10 converged them, and any other method is a single point on those. This sort of step hasn't been checked against measurements. Where 17 of our saddles' energies from the gas were set against experiments, mostly for small molecules on silicon and metals, r²SCAN+rVV10 was off by 0.38 eV on average (70% of their mean size), and too low in 16. On the same structures the error was 0.30 eV (55%) in rev-vdW-DF2, 0.28 eV (51%) in RPBE. RPBE has no dispersion term, so can put a state that dispersion binds, as it does a large adsorbed molecule, far too high. The methods' agreement is therefore also counted without it. A value “on a cluster” is a hybrid's on the slab, corrected to the named method on a cluster that is cut from it, and so isn't independent of that hybrid's."], "members": [{"member": "(001)-2×1", "r²SCAN+rVV10": 1.19, "CCSD(T) on a cluster": 1.34, "HSE06-D3(BJ)": 1.22, "rev-vdW-DF2": 1.17, "RPBE": 1.21, "ωB97M-V": 1.41}, {"member": "(110)", "r²SCAN+rVV10": 1.17, "CCSD(T) on a cluster": 1.26, "HSE06-D3(BJ)": 1.21, "rev-vdW-DF2": 1.22, "RPBE": 1.34, "ωB97M-V": 1.31}, {"member": "(111)", "r²SCAN+rVV10": 1.01, "CCSD(T) on a cluster": 1.09, "HSE06-D3(BJ)": 1.06, "rev-vdW-DF2": 1.06, "RPBE": 1.19, "ωB97M-V on a cluster": 1.16}], "agreement": {"margin": 0.03, "all methods but CCSD(T) on a cluster and RPBE and ωB97M-V on a cluster": {"on_each_member's_sign": {"agree": 3, "disagree": 0}, "on_each_pair's_order": {"agree": 2, "disagree": 1}}, "all methods": {"on_each_member's_sign": {"agree": 3, "disagree": 0}, "on_each_pair's_order": {"agree": 1, "disagree": 1, "too_close_to_tell": 1}}, "HSE06-D3(BJ) against r²SCAN+rVV10": {"on_each_member's_sign": {"agree": 3, "disagree": 0}, "on_each_pair's_order": {"agree": 2, "disagree": 0, "too_close_to_tell": 1}, "mean_difference": 0.04, "mean_absolute_difference_as_percent_of_the_mean_size": 3.6, "mean_absolute_difference_in_changes_between_members_as_percent_of_their_mean_size": 11.1}, "rev-vdW-DF2 against r²SCAN+rVV10": {"on_each_member's_sign": {"agree": 3, "disagree": 0}, "on_each_pair's_order": {"agree": 2, "disagree": 0, "too_close_to_tell": 1}, "mean_difference": 0.0267, "mean_absolute_difference_as_percent_of_the_mean_size": 3.6, "mean_absolute_difference_in_changes_between_members_as_percent_of_their_mean_size": 38.9}, "ωB97M-V against r²SCAN+rVV10": {"on_each_member's_sign": {"agree": 2, "disagree": 0}, "on_each_pair's_order": {"agree": 0, "disagree": 0, "too_close_to_tell": 1}, "mean_difference": 0.18, "mean_absolute_difference_as_percent_of_the_mean_size": 15.3, "mean_absolute_difference_in_changes_between_members_as_percent_of_their_mean_size": null}, "CCSD(T) on a cluster against r²SCAN+rVV10": {"on_each_member's_sign": {"agree": 3, "disagree": 0}, "on_each_pair's_order": {"agree": 2, "disagree": 0, "too_close_to_tell": 1}, "mean_difference": 0.107, "mean_absolute_difference_as_percent_of_the_mean_size": 9.5, "mean_absolute_difference_in_changes_between_members_as_percent_of_their_mean_size": 38.9}, "RPBE against r²SCAN+rVV10": {"on_each_member's_sign": {"agree": 3, "disagree": 0}, "on_each_pair's_order": {"agree": 1, "disagree": 0, "too_close_to_tell": 2}, "mean_difference": 0.123, "mean_absolute_difference_as_percent_of_the_mean_size": 11.0, "mean_absolute_difference_in_changes_between_members_as_percent_of_their_mean_size": 88.9}}}, {"quantity": "the saddle's energy from the gas, in eV", "methods_and_checks": ["Plane-wave PAW DFT on slabs in the DFT code, with no zero-point terms. A learned potential proposed the structures, r²SCAN+rVV10 converged them, and any other method is a single point on those. This sort of step hasn't been checked against measurements. Where 17 of our saddles' energies from the gas were set against experiments, mostly for small molecules on silicon and metals, r²SCAN+rVV10 was off by 0.38 eV on average (70% of their mean size), and too low in 16. On the same structures the error was 0.30 eV (55%) in rev-vdW-DF2, 0.28 eV (51%) in RPBE. RPBE has no dispersion term, so can put a state that dispersion binds, as it does a large adsorbed molecule, far too high. The methods' agreement is therefore also counted without it. A value “on a cluster” is a hybrid's on the slab, corrected to the named method on a cluster that is cut from it, and so isn't independent of that hybrid's."], "members": [{"member": "(001)-2×1", "r²SCAN+rVV10": 0.45, "CCSD(T) on a cluster": 0.67, "HSE06-D3(BJ)": 0.34, "rev-vdW-DF2": 0.54, "RPBE": 1.21, "ωB97M-V": 0.74}, {"member": "(110)", "r²SCAN+rVV10": 0.55, "CCSD(T) on a cluster": 0.78, "HSE06-D3(BJ)": 0.47, "rev-vdW-DF2": 0.65, "RPBE": 1.34, "ωB97M-V": 0.83}, {"member": "(111)", "r²SCAN+rVV10": 0.49, "CCSD(T) on a cluster": 0.6, "HSE06-D3(BJ)": 0.39, "rev-vdW-DF2": 0.59, "RPBE": 1.19, "ωB97M-V on a cluster": 0.67}], "agreement": {"margin": 0.03, "all methods but CCSD(T) on a cluster and RPBE and ωB97M-V on a cluster": {"on_each_member's_sign": {"agree": 3, "disagree": 0}, "on_each_pair's_order": {"agree": 3, "disagree": 0}}, "all methods": {"on_each_member's_sign": {"agree": 3, "disagree": 0}, "on_each_pair's_order": {"agree": 2, "disagree": 1}}, "HSE06-D3(BJ) against r²SCAN+rVV10": {"on_each_member's_sign": {"agree": 3, "disagree": 0}, "on_each_pair's_order": {"agree": 3, "disagree": 0}, "mean_difference": -0.0967, "mean_absolute_difference_as_percent_of_the_mean_size": 19.5, "mean_absolute_difference_in_changes_between_members_as_percent_of_their_mean_size": 30.0}, "rev-vdW-DF2 against r²SCAN+rVV10": {"on_each_member's_sign": {"agree": 3, "disagree": 0}, "on_each_pair's_order": {"agree": 3, "disagree": 0}, "mean_difference": 0.0967, "mean_absolute_difference_as_percent_of_the_mean_size": 19.5, "mean_absolute_difference_in_changes_between_members_as_percent_of_their_mean_size": 10.0}, "ωB97M-V against r²SCAN+rVV10": {"on_each_member's_sign": {"agree": 2, "disagree": 0}, "on_each_pair's_order": {"agree": 1, "disagree": 0}, "mean_difference": 0.285, "mean_absolute_difference_as_percent_of_the_mean_size": 57.0, "mean_absolute_difference_in_changes_between_members_as_percent_of_their_mean_size": 10.0}, "CCSD(T) on a cluster against r²SCAN+rVV10": {"on_each_member's_sign": {"agree": 3, "disagree": 0}, "on_each_pair's_order": {"agree": 2, "disagree": 1}, "mean_difference": 0.187, "mean_absolute_difference_as_percent_of_the_mean_size": 37.6, "mean_absolute_difference_in_changes_between_members_as_percent_of_their_mean_size": 120.0}, "RPBE against r²SCAN+rVV10": {"on_each_member's_sign": {"agree": 3, "disagree": 0}, "on_each_pair's_order": {"agree": 2, "disagree": 0, "too_close_to_tell": 1}, "mean_difference": 0.75, "mean_absolute_difference_as_percent_of_the_mean_size": 151.0, "mean_absolute_difference_in_changes_between_members_as_percent_of_their_mean_size": 90.0}}}, {"quantity": "the adsorption energy, in eV", "methods_and_checks": ["Plane-wave PAW DFT on slabs in the DFT code, with no zero-point terms. A learned potential proposed the structures, r²SCAN+rVV10 converged them, and any other method is a single point on those. This sort of step hasn't been checked against measurements. Where 17 of our saddles' energies from the gas were set against experiments, mostly for small molecules on silicon and metals, r²SCAN+rVV10 was off by 0.38 eV on average (70% of their mean size), and too low in 16. On the same structures the error was 0.30 eV (55%) in rev-vdW-DF2, 0.28 eV (51%) in RPBE. RPBE has no dispersion term, so can put a state that dispersion binds, as it does a large adsorbed molecule, far too high. The methods' agreement is therefore also counted without it. A value “on a cluster” is a hybrid's on the slab, corrected to the named method on a cluster that is cut from it, and so isn't independent of that hybrid's."], "members": [{"member": "(001)-2×1", "r²SCAN+rVV10": -0.74, "CCSD(T) on a cluster": -0.66, "HSE06-D3(BJ)": -0.87, "rev-vdW-DF2": -0.64, "RPBE": 0.21, "ωB97M-V": -0.67}, {"member": "(110)", "r²SCAN+rVV10": -0.62, "CCSD(T) on a cluster": -0.48, "HSE06-D3(BJ)": -0.74, "rev-vdW-DF2": -0.57, "RPBE": 0.0, "ωB97M-V": -0.48}, {"member": "(111)", "r²SCAN+rVV10": -0.52, "CCSD(T) on a cluster": -0.49, "HSE06-D3(BJ)": -0.67, "rev-vdW-DF2": -0.47, "RPBE": 0.04, "ωB97M-V on a cluster": -0.49}], "agreement": {"margin": 0.03, "all methods but CCSD(T) on a cluster and RPBE and ωB97M-V on a cluster": {"on_each_member's_sign": {"agree": 3, "disagree": 0}, "on_each_pair's_order": {"agree": 3, "disagree": 0}}, "all methods": {"on_each_member's_sign": {"agree": 0, "disagree": 2, "too_close_to_tell": 1}, "on_each_pair's_order": {"agree": 0, "disagree": 2, "too_close_to_tell": 1}}, "HSE06-D3(BJ) against r²SCAN+rVV10": {"on_each_member's_sign": {"agree": 3, "disagree": 0}, "on_each_pair's_order": {"agree": 3, "disagree": 0}, "mean_difference": -0.133, "mean_absolute_difference_as_percent_of_the_mean_size": 21.3, "mean_absolute_difference_in_changes_between_members_as_percent_of_their_mean_size": 13.6}, "rev-vdW-DF2 against r²SCAN+rVV10": {"on_each_member's_sign": {"agree": 3, "disagree": 0}, "on_each_pair's_order": {"agree": 3, "disagree": 0}, "mean_difference": 0.0667, "mean_absolute_difference_as_percent_of_the_mean_size": 10.6, "mean_absolute_difference_in_changes_between_members_as_percent_of_their_mean_size": 22.7}, "ωB97M-V against r²SCAN+rVV10": {"on_each_member's_sign": {"agree": 2, "disagree": 0}, "on_each_pair's_order": {"agree": 1, "disagree": 0}, "mean_difference": 0.105, "mean_absolute_difference_as_percent_of_the_mean_size": 15.4, "mean_absolute_difference_in_changes_between_members_as_percent_of_their_mean_size": 58.3}, "CCSD(T) on a cluster against r²SCAN+rVV10": {"on_each_member's_sign": {"agree": 3, "disagree": 0}, "on_each_pair's_order": {"agree": 2, "disagree": 0, "too_close_to_tell": 1}, "mean_difference": 0.0833, "mean_absolute_difference_as_percent_of_the_mean_size": 13.3, "mean_absolute_difference_in_changes_between_members_as_percent_of_their_mean_size": 50.0}, "RPBE against r²SCAN+rVV10": {"on_each_member's_sign": {"agree": 0, "disagree": 2, "too_close_to_tell": 1}, "on_each_pair's_order": {"agree": 1, "disagree": 2}, "mean_difference": 0.71, "mean_absolute_difference_as_percent_of_the_mean_size": 113.3, "mean_absolute_difference_in_changes_between_members_as_percent_of_their_mean_size": 177.3}}}, {"quantity": "the reaction energy, in eV", "methods_and_checks": ["Plane-wave PAW DFT on slabs in the DFT code, with no zero-point terms. A learned potential proposed the structures, r²SCAN+rVV10 converged them, and any other method is a single point on those. This sort of step hasn't been checked against measurements. Where 17 of our saddles' energies from the gas were set against experiments, mostly for small molecules on silicon and metals, r²SCAN+rVV10 was off by 0.38 eV on average (70% of their mean size), and too low in 16. On the same structures the error was 0.30 eV (55%) in rev-vdW-DF2, 0.28 eV (51%) in RPBE. RPBE has no dispersion term, so can put a state that dispersion binds, as it does a large adsorbed molecule, far too high. The methods' agreement is therefore also counted without it. A value “on a cluster” is a hybrid's on the slab, corrected to the named method on a cluster that is cut from it, and so isn't independent of that hybrid's."], "members": [{"member": "(001)-2×1", "note": "In RPBE another of its products lies lower.", "r²SCAN+rVV10": -1.25, "HSE06-D3(BJ)": -1.41, "rev-vdW-DF2": -0.92, "RPBE": -0.21, "ωB97M-V": -1.15}, {"member": "(110)", "r²SCAN+rVV10": -1.13, "CCSD(T) on a cluster": -1.09, "HSE06-D3(BJ)": -1.27, "rev-vdW-DF2": -0.8, "RPBE": -0.18, "ωB97M-V": -1.0}, {"member": "(111)", "r²SCAN+rVV10": -1.15, "CCSD(T) on a cluster": -1.21, "HSE06-D3(BJ)": -1.33, "rev-vdW-DF2": -0.83, "RPBE": -0.23, "ωB97M-V on a cluster": -1.11}], "agreement": {"margin": 0.03, "all methods but RPBE and CCSD(T) on a cluster and ωB97M-V on a cluster": {"on_each_member's_sign": {"agree": 3, "disagree": 0}, "on_each_pair's_order": {"agree": 2, "disagree": 0, "too_close_to_tell": 1}}, "all methods": {"on_each_member's_sign": {"agree": 3, "disagree": 0}, "on_each_pair's_order": {"agree": 0, "disagree": 0, "too_close_to_tell": 3}}, "HSE06-D3(BJ) against r²SCAN+rVV10": {"on_each_member's_sign": {"agree": 3, "disagree": 0}, "on_each_pair's_order": {"agree": 2, "disagree": 0, "too_close_to_tell": 1}, "mean_difference": -0.16, "mean_absolute_difference_as_percent_of_the_mean_size": 13.6, "mean_absolute_difference_in_changes_between_members_as_percent_of_their_mean_size": 33.3}, "rev-vdW-DF2 against r²SCAN+rVV10": {"on_each_member's_sign": {"agree": 3, "disagree": 0}, "on_each_pair's_order": {"agree": 2, "disagree": 0, "too_close_to_tell": 1}, "mean_difference": 0.327, "mean_absolute_difference_as_percent_of_the_mean_size": 27.8, "mean_absolute_difference_in_changes_between_members_as_percent_of_their_mean_size": 8.3}, "ωB97M-V against r²SCAN+rVV10": {"on_each_member's_sign": {"agree": 2, "disagree": 0}, "on_each_pair's_order": {"agree": 1, "disagree": 0}, "mean_difference": 0.115, "mean_absolute_difference_as_percent_of_the_mean_size": 9.7, "mean_absolute_difference_in_changes_between_members_as_percent_of_their_mean_size": 25.0}, "RPBE against r²SCAN+rVV10": {"on_each_member's_sign": {"agree": 3, "disagree": 0}, "on_each_pair's_order": {"agree": 0, "disagree": 0, "too_close_to_tell": 3}, "mean_difference": 0.97, "mean_absolute_difference_as_percent_of_the_mean_size": 82.4, "mean_absolute_difference_in_changes_between_members_as_percent_of_their_mean_size": 100.0}, "CCSD(T) on a cluster against r²SCAN+rVV10": {"on_each_member's_sign": {"agree": 2, "disagree": 0}, "on_each_pair's_order": {"agree": 0, "disagree": 0, "too_close_to_tell": 1}, "mean_difference": -0.01, "mean_absolute_difference_as_percent_of_the_mean_size": 4.4, "mean_absolute_difference_in_changes_between_members_as_percent_of_their_mean_size": null}}}]}